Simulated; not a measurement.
{"formula": "La3Co3Ga", "space_group": "Cmcm", "property": "Bader charges", "method": {"name": "r²SCAN, with Bader's analysis of the density", "program": "our DFT code", "known_error": "In our tests on over 100 crystals, our DFT code's and VASP's mean charges of an element differed by 0.01 e in the median, and by about 0.3 e at most, in perchlorates, where our DFT code's match a calculation with all the electrons."}, "notes": ["Sites are numbered by element in the order of the structure's list, and are given only where an element's atoms differ by 0.05 e or more.", "A Bader charge is not an oxidation state: in a salt it's usually smaller, and in an alloy it also counts how the atoms share the space.", "Our own script averages the atoms' charges, and gives any maximum of the density on a bond between two like atoms of a non-metal or metalloid to those atoms.", "Electrons between the atoms, as in an electride, count as an atom's unless the density has a maximum there.", "The remaining notes are on the crystal's structure and ground state.", "r²SCAN puts the magnetic metals Cr, Fe and Co too low in energy beside many of their compounds, so one that has been made can seem unstable, most of all where that element is among its competing phases.", "r²SCAN can give a metal moments that are too large, or that the real one lacks, and can choose the wrong order."], "caution": "The crystal's structure or ground state is in some doubt; see the notes after the results.", "values": {"mean_charges_e": {"La": 1.08, "Co": -0.85, "Ga": -0.69}, "charges_of_unlike_sites_e": {"Co1": -1.09, "Co2": -0.73}, "mean_basin_volumes_Å3": {"La": 24.6, "Co": 19.2, "Ga": 21.6}}, "structure": {"cell": {"a": 4.348, "b": 10.949, "c": 12.861}, "sites": [["La", "4c", 0, -0.027, 0.25], ["La", "8f", 0, 0.2618, 0.1067], ["Co", "4c", 0, 0.6431, 0.25], ["Co", "8f", 0, 0.439, 0.5833], ["Ga", "4a", 0, 0, 0]], "relaxed_in": "r²SCAN", "starting_structure": "a calculated one from the Alexandria database"}, "ground_state": {"method": "r²SCAN", "program": "our DFT code", "energy_above_hull_meV_per_atom": 87, "magnetic_order": "antiferromagnetic"}, "notes_on_the_results": {"notes": ["The remaining notes are on the crystal's structure and ground state.", "The crystal's relaxation moved far from the starting structure."]}, "run_times": {"this_property": ["Our DFT code, r²SCAN single point with Bader charges (28 atoms, 162 k-points, spin-polarised): 2.0 min on 16 vCPUs (AMD EPYC)."]}}